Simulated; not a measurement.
{"formula": "Ti2Fe4Al3", "space_group": "P-3m1", "property": "Bader charges", "method": {"name": "r²SCAN, with Bader's analysis of the density", "program": "our DFT code", "known_error": "In our tests on over 100 crystals, our DFT code's and VASP's mean charges of an element differed by 0.01 e in the median, and by about 0.3 e at most, in perchlorates, where our DFT code's match a calculation with all the electrons."}, "notes": ["Sites are numbered by element in the order of the structure's list, and are given only where an element's atoms differ by 0.05 e or more.", "A Bader charge is not an oxidation state: in a salt it's usually smaller, and in an alloy it also counts how the atoms share the space.", "Our own script averages the atoms' charges, and gives any maximum of the density on a bond between two like atoms of a non-metal or metalloid to those atoms.", "Electrons between the atoms, as in an electride, count as an atom's unless the density has a maximum there.", "The remaining notes are on the crystal's structure and ground state.", "r²SCAN puts the magnetic metals Cr, Fe and Co too low in energy beside many of their compounds, so one that has been made can seem unstable, most of all where that element is among its competing phases.", "r²SCAN can give a metal moments that are too large, or that the real one lacks, and can choose the wrong order."], "caution": "The crystal's structure or ground state is in some doubt; see the notes after the results.", "values": {"mean_charges_e": {"Ti": 1.29, "Fe": -1.62, "Al": 1.3}, "charges_of_unlike_sites_e": {"Al1": 1.58, "Al2": 1.17}, "mean_basin_volumes_Å3": {"Ti": 9.5, "Fe": 17.4, "Al": 8.1}}, "structure": {"cell": {"a": 4.134, "c": 7.643}, "sites": [["Ti", "2d", "1/3", "2/3", 0.2102], ["Fe", "2c", 0, 0, 0.3454], ["Fe", "2d", "1/3", "2/3", 0.8931], ["Al", "1a", 0, 0, 0], ["Al", "2d", "1/3", "2/3", 0.5742]], "relaxed_in": "r²SCAN", "starting_structure": "a calculated one from the Alexandria database"}, "ground_state": {"method": "r²SCAN", "program": "our DFT code", "energy_above_hull_meV_per_atom": 22, "magnetic_order": "ferrimagnetic", "kind_of_order_is_decided_in_this_method": false}, "notes_on_the_results": {"notes": ["The remaining notes are on the crystal's structure and ground state.", "The magnetic order is undecided, since the lowest states are too close to rank with confidence."]}, "run_times": {"this_property": ["Our DFT code, r²SCAN single point with Bader charges (9 atoms, 1,152 k-points, spin-polarised): 45 s on 16 vCPUs (AMD EPYC)."]}}